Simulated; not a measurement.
{"formula": "Ba(IO3)2·H2O", "space_group": "C2/c", "property": "the elastic constants, and the bulk, shear and Young's moduli, in a hybrid", "method": {"name": "small strains in a hybrid, starting from the crystal as relaxed in r²SCANh", "program": "dft", "run_in": "r²SCANh", "in_general": "The crystal is strained slightly along each independent direction, in the hybrid that relaxed it and its own magnetic order. Each cell's atoms are relaxed on a coarse k-mesh, and r²SCAN's change of stress on a fine one corrects for that, except in a magnetic or correlated insulator, or where a strain nearly closes r²SCAN's gap. The moduli are Hill's means at 0 K. The DFT code relaxes the crystal and each strained cell's atoms, and gives the stresses. Our own scripts combine them and fit the constants."}, "values": {"bulk_modulus_in_GPa": null, "shear_modulus_in_GPa": null, "Young's_modulus_in_GPa": null}, "structure": {"cell": {"a": 13.195, "b": 8.018, "c": 9.002, "beta": 131.27}, "sites": [["Ba", "4e", 0, 0.1405, 0.25], ["H", "8f", 0.0327, 0.2637, 0.8624], ["I", "8f", 0.1861, 0.4644, 0.6964], ["O", "4e", 0, 0.8052, 0.25], ["O", "8f", 0.0871, 0.3455, 0.0927], ["O", "8f", 0.1474, 0.0495, 0.6339], ["O", "8f", 0.1847, 0.4079, 0.5015]], "relaxed_in": "r²SCANh", "starting_structure": "a measured one from the Crystallography Open Database"}, "notes_on_the_results": {"notes": ["There are no elastic constants in r²SCANh. The strained cells are first relaxed in r²SCAN, from r²SCANh's structure. There a strain of about 1% moves atoms by up to 0.28 Å, too far for the stresses to be taken as linear in it. So in that functional, and at that lattice, the crystal is very soft along that motion, or unstable. Atoms of the site O1 move furthest, one of them roughly along [101], under the strain ε₂ = −1%, ε₄ = +1.5% (x along a and y in the plane of a and b)."]}, "run_times": {"this_calculation": ["r²SCAN relaxation in a fixed cell for the elastic constants, 9 runs (24 atoms, 60 k-points): from 13 s (6 steps) to 61 s (9 steps) on 16 vCPUs, summing to 5.1 min."]}}